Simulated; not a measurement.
{"formula": "PdAuZn4", "space_group": "C2/m", "property": "Bader charges", "method": {"name": "r²SCAN, with Bader's analysis of the density", "program": "our DFT code", "known_error": "In our tests on over 100 crystals, our DFT code's and VASP's mean charges of an element differed by 0.01 e in the median, and by about 0.3 e at most, in perchlorates, where our DFT code's match a calculation with all the electrons."}, "notes": ["A Bader charge is not an oxidation state: in a salt it's usually smaller, and in an alloy it also counts how the atoms share the space.", "Our own script averages the atoms' charges, and gives any maximum of the density on a bond between two like atoms of a non-metal or metalloid to those atoms.", "Electrons between the atoms, as in an electride, count as an atom's unless the density has a maximum there.", "The values leave out spin–orbit coupling."], "values": {"mean_charges_e": {"Pd": -0.58, "Au": -0.79, "Zn": 0.34}, "mean_basin_volumes_Å3": {"Pd": 17.3, "Au": 20.3, "Zn": 12.4}}, "structure": {"cell": {"a": 8.988, "b": 3.426, "c": 6.003, "beta": 109.48}, "sites": [["Pd", "2a", 0, 0, 0], ["Au", "2c", 0, 0, 0.5], ["Zn", "4i", 0.3318, 0, 0.6765], ["Zn", "4i", 0.3328, 0, 0.1569]], "relaxed_in": "r²SCAN", "starting_structure": "a calculated one from the Alexandria database"}, "ground_state": {"method": "r²SCAN", "program": "our DFT code", "energy_above_hull_meV_per_atom": 31, "magnetic_order": "none"}, "run_times": {"this_property": ["Our DFT code, r²SCAN single point with Bader charges (6 atoms, 972 k-points): 27 s on 4 vCPUs (AMD EPYC)."]}}